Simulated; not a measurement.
{"material": "amorphous SiO₂/largely crystalline HfO₂ with an oxide layer of 50% Al and 50% Po", "family": "dipole layers between amorphous silica and largely crystalline hafnia", "design": {"dopant": "Al", "codopant": "Po", "share": 50}, "added_cations_1e14_per_cm2": {"Al": 3.63, "Po": 3.63}, "method": "Learned potentials made this structure. NEP89 quenched the two films, and PET-MAD relaxed them, and then, with every mass set to 25 u, melted the middle of the stack at 5000 K, held it at 3200 K for 4.5 ps, cooled it to 1400 K in 9 ps and then to 100 K, and relaxed it. r²SCAN at 500 eV (PAW, Γ point, dipole correction) then relaxed it for up to 12 steps, towards 0.12 eV/Å. Atoms tagged 0 stayed where the potentials put them, and those tagged 2 moved as one body. The undoped stacks' and crystalline oxides' values were calculated beforehand in the DFT code, with the same PAW files. A threshold shift is the vacuum step of a blank, which is the same stack with a layer of HfO₂, less this stack's.", "check_against_measurements": "This method missed its check: for six elements, differences between mean shifts were 0.32 V off, where 0.25 was allowed and predicting no change gives 0.44. That supports a large change's direction, and not its size. The other quantities are unchecked. Measured with Al alone, in other stacks: +40 mV for each 10¹⁴/cm² (Suarez-Segovia et al., IEEE Electron Device Letters), and +0.12 V for 0.56 nm of its oxide (Zheng et al., IEEE Transactions on Electron Devices, 2022). No measured shift was compared for Po.", "limits": "There is no silicon channel, gate metal or fixed charge, and the layer was put at the interface by hand. The potentials have no explicit long-range electrostatics. PET-MAD's energies favour large dipoles more than r²SCAN's do, so it probably exaggerates differences between layers. The slab's free faces can set its gap. The melt's height is fixed by an assumed volume for each oxide, which the added thickness mostly repeats.", "note": "This is one small glass. Its step scatters from glass to glass by 0.6 to 1.2 V, depending on the layer, so only the mean of many is a prediction. A state's shares are as the DFT code divides it among the atoms, and another division would give other shares.", "zero_of_the_shifts": "The blank only adds HfO₂ to HfO₂, which should shift nothing, yet its vacuum step lies 0.26 ± 0.05 V from that of the stack with no layer, for an unknown cause. So the zero of these shifts is unsure by about that much, and those from the blank were mostly more negative than the measured ones.", "threshold_shift_of_all_cells_V": {"mean": -0.625, "standard_error": 0.078, "cells": 123, "mean_from_the_stack_with_no_layer": -0.358}, "r2SCAN": {"vacuum_step_hafnia_less_silica_eV": -2.04, "slab_gap_eV": 2.89, "highest_filled_state_shares": {"O": 0.96, "Si": 0.02, "Hf": 0.0, "Po": 0.0, "Al": 0.02}, "lowest_empty_state_shares": {"O": 0.44, "Si": 0.01, "Hf": 0.02, "Po": 0.51, "Al": 0.02}, "threshold_shift_V": 1.155, "largest_force_left_eV_per_angstrom": 0.131, "dopants": {"Al": {"effective_coordination_number": 3.84, "oxygen_bond_angstrom": 1.766, "share_of_its_oxygens_on_Si": 0.46, "share_of_its_oxygens_on_Hf": 0.15}, "Po": {"effective_coordination_number": 3.37, "oxygen_bond_angstrom": 2.035, "share_of_its_oxygens_on_Si": 0.36, "share_of_its_oxygens_on_Hf": 0.29}}, "Si_O_Si_bridges": 42, "oxygens_on_one_Si": 12, "O_O_bonds": 0}, "structure_from_the_learned_potentials": {"cell_angstrom": [10.5, 10.5, 29.0], "elements": "O Si O O O O Si O O O Si O O Si O O Si Si Si O O Si O O O Si Si O Si O O O Si O O Si Si O O Si O Si O Si O O O O Si Si O O Si O O Si O O Si O O O O O O O Si O O O Si O O O Hf O O O O O Hf O O Hf O O Hf O O O Hf O O O Hf O O O Hf O Hf O O O O O O O O O O O Hf O O Hf Hf Hf O O Hf O O Hf Hf Hf Hf Hf Hf Hf O O O Hf Hf Hf O O O O O O Hf O Po Po O O Po O O O Al O O Al Al Al O O O O O O Po O", "tags": "0100100010110011011101001011001101001001100010000001001000010111011011111122122211121122122121122121112221121222221121222221212221111111211112121111111111111111111111", "positions_angstrom": [[7.891, 5.193, 6.313], [9.17, 1.351, 10.597], [6.822, 0.282, 8.043], [1.609, 0.13, 7.993], [1.442, 3.423, 10.719], [0.536, 1.276, 5.872], [8.693, 3.921, 6.977], [8.406, 7.182, 8.014], [3.071, 9.763, 11.706], [0.491, 7.145, 7.906], [8.432, 5.096, 9.903], [7.84, 1.88, 9.84], [2.058, 3.404, 5.363], [9.74, 7.282, 8.953], [9.701, 6.099, 10.038], [6.88, 8.661, 9.87], [4.563, 2.6, 8.252], [1.77, 10.174, 12.603], [6.295, 7.191, 10.356], [7.05, 5.921, 9.712], [5.439, 8.671, 7.746], [9.596, 9.046, 11.363], [3.94, 5.146, 5.224], [1.858, 6.798, 5.634], [4.803, 7.05, 9.871], [4.308, 0.776, 5.923], [7.332, 7.808, 13.068], [0.514, 9.321, 12.039], [6.03, 9.64, 8.896], [7.02, 7.79, 5.84], [7.027, 1.532, 14.037], [2.298, 0.866, 9.968], [7.302, 1.797, 8.309], [9.856, 8.622, 9.816], [4.41, 7.724, 5.478], [0.564, 7.515, 6.31], [2.903, 1.98, 15.981], [9.622, 7.086, 5.682], [4.414, 2.258, 5.174], [2.945, 4.05, 10.59], [8.777, 10.428, 11.202], [1.221, 1.483, 8.796], [6.127, 2.892, 8.349], [3.434, 6.524, 5.96], [6.321, 7.174, 11.962], [3.928, 3.719, 7.297], [5.436, 10.142, 5.566], [4.317, 1.161, 7.514], [8.194, 6.815, 6.434], [3.628, 3.622, 5.708], [8.135, 2.38, 7.025], [2.864, 5.012, 14.717], [0.884, 2.815, 6.292], [3.536, 6.479, 7.57], [10.248, 1.422, 9.403], [1.424, 10.497, 6.371], [8.848, 4.271, 8.538], [2.868, 0.084, 5.635], [5.616, 8.594, 6.129], [9.557, 2.26, 11.874], [0.703, 9.109, 6.053], [3.82, 2.4, 14.685], [3.552, 4.015, 12.087], [4.754, 10.226, 9.733], [10.112, 3.799, 6.204], [3.899, 3.036, 9.677], [3.381, 6.894, 9.16], [1.507, 2.741, 7.808], [6.765, 9.25, 13.55], [8.746, 8.04, 12.283], [3.169, 9.931, 10.087], [2.774, 5.56, 9.91], [8.697, 0.882, 18.063], [10.288, 8.542, 19.678], [10.196, 0.599, 22.296], [8.449, 9.982, 22.01], [10.202, 0.864, 20.242], [6.697, 9.66, 23.821], [8.447, 7.259, 21.817], [8.444, 2.009, 21.81], [10.043, 4.978, 18.343], [0.536, 3.766, 13.671], [1.282, 1.88, 15.63], [4.946, 8.513, 23.398], [0.578, 6.769, 14.773], [3.284, 0.443, 16.409], [1.445, 8.515, 23.402], [1.445, 4.736, 22.012], [8.242, 3.968, 14.03], [4.945, 9.984, 22.007], [8.445, 3.26, 23.396], [6.651, 8.736, 19.928], [8.446, 4.734, 22.01], [1.693, 8.604, 17.953], [8.402, 7.59, 19.668], [3.197, 1.968, 23.766], [3.2, 7.219, 23.774], [10.185, 6.019, 20.112], [6.696, 5.848, 22.301], [3.208, 0.772, 20.146], [10.205, 9.846, 18.063], [6.685, 10.334, 16.285], [4.944, 4.735, 22.011], [6.692, 7.22, 23.769], [6.695, 1.968, 23.764], [1.495, 5.74, 18.186], [5.316, 3.77, 18.8], [4.942, 7.26, 21.814], [0.013, 4.412, 16.162], [4.944, 2.009, 21.81], [10.192, 1.967, 23.769], [1.445, 9.984, 22.009], [3.195, 0.599, 22.295], [1.442, 7.262, 21.82], [5.731, 4.355, 13.667], [8.642, 2.073, 19.62], [8.447, 8.512, 23.4], [3.361, 4.72, 18.411], [3.194, 9.661, 23.822], [1.442, 2.011, 21.812], [4.944, 3.26, 23.396], [10.197, 9.659, 23.825], [10.193, 7.217, 23.778], [1.54, 7.364, 19.626], [10.195, 5.85, 22.304], [1.454, 1.963, 19.731], [1.444, 3.262, 23.398], [6.698, 0.597, 22.294], [3.194, 5.85, 22.303], [6.666, 10.111, 18.3], [4.963, 0.877, 18.294], [3.015, 3.31, 19.828], [6.702, 6.175, 20.094], [6.691, 5.128, 18.182], [4.928, 7.537, 19.655], [4.82, 2.141, 19.748], [6.695, 4.408, 23.824], [8.345, 8.91, 18.106], [4.812, 6.168, 18.104], [0.025, 3.242, 19.215], [3.211, 6.043, 20.147], [10.195, 4.407, 23.826], [3.264, 10.076, 18.338], [3.194, 4.408, 23.826], [7.124, 3.124, 12.544], [5.705, 0.138, 14.611], [8.18, 3.791, 18.696], [3.187, 8.596, 19.924], [1.612, 8.328, 15.58], [10.48, 9.372, 16.121], [3.006, 3.139, 17.15], [8.261, 4.396, 11.322], [3.92, 3.977, 13.797], [2.76, 8.441, 9.403], [7.44, 6.772, 14.266], [7.021, 5.167, 14.674], [1.167, 5.132, 14.789], [0.772, 2.726, 12.151], [1.369, 0.637, 18.276], [2.132, 9.585, 14.063], [6.782, 1.151, 20.04], [4.952, 8.893, 18.063], [8.503, 6.272, 18.095], [6.7, 4.859, 16.302], [10.001, 2.69, 15.143], [1.445, 1.236, 12.709]]}, "structure_after_r2SCAN": {"cell_angstrom": [10.5, 10.5, 29.0], "elements": "O Si O O O O Si O O O Si O O Si O O Si Si Si O O Si O O O Si Si O Si O O O Si O O Si Si O O Si O Si O Si O O O O Si Si O O Si O O Si O O Si O O O O O O O Si O O O Si O O O Hf O O O O O Hf O O Hf O O Hf O O O Hf O O O Hf O O O Hf O Hf O O O O O O O O O O O Hf O O Hf Hf Hf O O Hf O O Hf Hf Hf Hf Hf Hf Hf O O O Hf Hf Hf O O O O O O Hf O Po Po O O Po O O O Al O O Al Al Al O O O O O O Po O", "tags": "0100100010110011011101001011001101001001100010000001001000010111011011111122122211121122122121122121112221121222221121222221212221111111211112121111111111111111111111", "positions_angstrom": [[7.891, 5.193, 6.313], [9.214, 1.359, 10.573], [6.822, 0.282, 8.043], [1.609, 0.13, 7.993], [1.6, 3.452, 10.879], [0.536, 1.276, 5.872], [8.693, 3.921, 6.977], [8.406, 7.182, 8.014], [3.13, 9.793, 11.683], [0.491, 7.145, 7.906], [8.399, 5.104, 9.876], [7.848, 1.838, 9.851], [2.058, 3.404, 5.363], [9.74, 7.282, 8.953], [9.666, 6.11, 10.044], [6.887, 8.676, 9.883], [4.563, 2.6, 8.252], [1.857, 10.096, 12.642], [6.307, 7.194, 10.35], [7.02, 5.927, 9.655], [5.439, 8.671, 7.746], [9.694, 9.036, 11.36], [3.94, 5.146, 5.224], [1.858, 6.798, 5.634], [4.796, 7.108, 9.91], [4.308, 0.776, 5.923], [7.446, 7.764, 13.032], [0.618, 9.231, 12.062], [6.03, 9.64, 8.896], [7.02, 7.79, 5.84], [7.612, 1.47, 14.173], [2.268, 0.878, 9.986], [7.302, 1.797, 8.309], [9.9, 8.633, 9.802], [4.41, 7.724, 5.478], [0.564, 7.515, 6.31], [3.459, 1.932, 15.953], [9.622, 7.086, 5.682], [4.414, 2.258, 5.174], [3.08, 4.083, 10.629], [8.913, 10.449, 11.254], [1.221, 1.483, 8.796], [6.127, 2.892, 8.349], [3.434, 6.524, 5.96], [6.42, 7.116, 11.953], [3.928, 3.719, 7.297], [5.436, 10.142, 5.566], [4.317, 1.161, 7.514], [8.194, 6.815, 6.434], [3.628, 3.622, 5.708], [8.135, 2.38, 7.025], [3.237, 5.023, 14.721], [0.884, 2.815, 6.292], [3.536, 6.479, 7.57], [10.239, 1.443, 9.349], [1.424, 10.497, 6.371], [8.848, 4.271, 8.538], [2.868, 0.084, 5.635], [5.616, 8.594, 6.129], [9.663, 2.31, 11.807], [0.703, 9.109, 6.053], [4.184, 2.408, 14.578], [3.854, 4.115, 12.052], [4.753, 10.248, 9.712], [10.112, 3.799, 6.204], [3.919, 3.013, 9.681], [3.397, 6.909, 9.156], [1.507, 2.741, 7.808], [6.845, 9.205, 13.487], [8.844, 8.011, 12.243], [3.173, 9.946, 10.066], [2.824, 5.562, 9.915], [9.862, 1.115, 17.772], [11.17, 8.487, 19.627], [11.068, 0.525, 22.224], [9.32, 9.909, 21.937], [11.057, 0.774, 20.145], [7.568, 9.587, 23.749], [9.319, 7.186, 21.745], [9.315, 1.936, 21.738], [10.838, 4.938, 18.341], [0.884, 3.626, 13.78], [1.802, 1.747, 15.764], [5.817, 8.44, 23.326], [0.928, 6.654, 14.887], [4.004, 0.426, 16.334], [2.316, 8.441, 23.33], [2.316, 4.663, 21.94], [8.648, 3.947, 13.946], [5.817, 9.91, 21.934], [9.316, 3.187, 23.324], [7.411, 8.633, 19.881], [9.318, 4.661, 21.938], [2.55, 8.543, 17.84], [9.241, 7.582, 19.646], [4.068, 1.894, 23.693], [4.072, 7.146, 23.702], [11.034, 5.996, 20.073], [7.567, 5.774, 22.228], [4.077, 0.717, 20.079], [11.079, 9.878, 18.067], [7.516, 10.139, 16.256], [5.815, 4.662, 21.938], [7.564, 7.146, 23.697], [7.566, 1.895, 23.691], [2.312, 5.689, 18.127], [6.149, 3.694, 18.701], [5.813, 7.187, 21.742], [0.556, 4.247, 16.258], [5.815, 1.936, 21.738], [11.064, 1.893, 23.696], [2.316, 9.911, 21.937], [4.067, 0.525, 22.222], [2.314, 7.189, 21.747], [6.081, 4.304, 13.735], [9.538, 2.022, 19.491], [9.318, 8.439, 23.328], [4.181, 4.657, 18.359], [4.066, 9.587, 23.75], [2.314, 1.938, 21.74], [5.816, 3.187, 23.323], [11.069, 9.586, 23.753], [11.064, 7.144, 23.706], [2.37, 7.308, 19.55], [11.066, 5.777, 22.231], [2.327, 1.956, 19.68], [2.315, 3.189, 23.326], [7.569, 0.524, 22.222], [4.066, 5.777, 22.23], [7.359, 9.989, 18.256], [5.752, 0.829, 18.178], [3.903, 3.259, 19.796], [7.539, 6.103, 20.05], [7.525, 5.083, 18.141], [5.729, 7.439, 19.608], [5.69, 2.071, 19.669], [7.566, 4.335, 23.751], [9.194, 9.102, 18.267], [5.635, 6.094, 18.042], [0.871, 3.242, 19.285], [4.062, 5.973, 20.076], [11.066, 4.334, 23.754], [4.051, 10.015, 18.272], [4.065, 4.335, 23.753], [7.453, 3.034, 12.633], [6.292, 0.126, 14.795], [9.028, 3.782, 18.675], [4.004, 8.541, 19.867], [2.132, 8.133, 15.513], [11.106, 9.207, 16.191], [3.652, 3.063, 17.144], [8.187, 4.379, 11.266], [4.27, 4.008, 13.747], [2.758, 8.454, 9.394], [7.61, 6.768, 14.257], [7.449, 5.113, 14.632], [1.535, 5.026, 14.814], [0.885, 2.664, 12.214], [2.257, 0.606, 18.252], [2.346, 9.486, 14.054], [7.671, 1.067, 19.876], [5.729, 8.8, 17.989], [9.322, 6.302, 18.067], [7.486, 4.752, 16.283], [10.53, 2.49, 15.327], [1.41, 1.134, 12.846]]}, "run_times": ["melt and quench of 2 cells with the learned potential PET-MAD, 64 runs (166 atoms): 2,505 to 5,119 s each on 4 vCPUs (AMD EPYC, Intel Xeon).", "r²SCAN relaxation, 127 runs (166 atoms): 404 to 3,787 s each on 16 vCPUs (AMD EPYC, Intel Xeon).", "HSE06 single point, 4 runs (166 atoms): 652 to 1,815 s each on 16 vCPUs (AMD EPYC, Intel Xeon)."]}